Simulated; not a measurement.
{"formula": "Au2GeTe", "space_group": "R-3m", "property": "Bader charges", "method": {"name": "r²SCAN, with Bader's analysis of the density", "program": "our DFT code", "known_error": "In our tests on over 100 crystals, our DFT code's and VASP's mean charges of an element differed by 0.01 e in the median, and by about 0.3 e at most, in perchlorates, where our DFT code's match a calculation with all the electrons."}, "notes": ["A Bader charge is not an oxidation state: in a salt it's usually smaller, and in an alloy it also counts how the atoms share the space.", "Our own script averages the atoms' charges, and gives any maximum of the density on a bond between two like atoms of a non-metal or metalloid to those atoms.", "Electrons between the atoms, as in an electride, count as an atom's unless the density has a maximum there.", "The values leave out spin–orbit coupling."], "structure": {"cell": {"a": 4.045, "c": 18.197}, "sites": [["Au", "6c", 0, 0, 0.2609], ["Ge", "3a", 0, 0, 0], ["Te", "3b", 0, 0, 0.5]], "relaxed_in": "r²SCAN", "starting_structure": "a calculated one from the Alexandria database"}, "values": {"mean_charges_e": {"Au": -0.36, "Ge": 0.54, "Te": 0.17}, "mean_basin_volumes_Å3": {"Au": 22.3, "Ge": 16.1, "Te": 25.2}}, "ground_state": {"method": "r²SCAN", "program": "our DFT code", "energy_above_hull_meV_per_atom": 136, "magnetic_order": "none"}, "run_times": {"this_property": ["Our DFT code, r²SCAN single point with Bader charges (4 atoms, 2,704 k-points): 35 s on 4 vCPUs (Intel Xeon)."]}}